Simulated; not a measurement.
{"kind": "a ferroelectric domain wall in a random alloy", "material": "Al₀.₈₃₃Sc₀.₁₆₇N", "phase": "wurtzite (P6₃mc), whose non-polar parent has flat hexagonal layers. That phase is assumed, and needn't be the stable one, nor switch in practice", "condition": "on its own relaxed lattice", "wall": "180° wall on (21-30), an IDB* with a kink every 2½ cells, whose step moves those kinks", "method": "Plane-wave PAW DFT at 0 K, with no applied field and no zero-point energy, in the DFT code, whose builds are named with the runs below. The main method is r²SCAN+rVV10, on whose forces the structures were relaxed. The periodic cell has 216 sites and two walls, and is 28 Å long. It holds one random arrangement (number 3), with the guests spread evenly over the planes, and its lattice is the single domain's, relaxed in the host's shape. The wall's energy is the mean of four walls, from two cells in which the domains have changed places, so that the alloy's local preference for either domain cancels. One wall was then put at four places, 1.0 Å apart, which climbing elastic bands join. The learned potential PET-MAD proposed starts and steps. It relaxed 6 shaken copies of each single domain, 11 of each place of the wall and several starting paths for each band, and DFT tried the lowest. A copy of a single domain in which a row had reversed wasn't counted, though in a rich alloy one can be lower. The values in r²SCAN, PBEsol, LDA and HSE06 are single points on the main method's structures, stretched as each one's lattice of the pure host is, which tend to agree better than separate relaxations would. In a rich alloy the pure host's stretch leaves the other methods under stress. The DFT code's energies are on a shifted 2×2×1 k-mesh, at a cutoff of 540 eV (510 in HSE06). Its search for lower electronic states was on for each of those points, which were closed shells, without spin. Each step reverses only two columns, so its barrier goes by the few cations in those, and no mean is given.", "numerical_checks": "One arrangement in a small cell is only a sample. Along one series of AlScN the wall's energy strayed from a smooth trend by up to about 20%. Barriers hold only for the cell that is named, since in AlN eight lone defects' effects on one changed by 100% of their mean size, on average, in a cell of twice the area.", "series": ["The 180° wall on (21-30), an IDB* with a kink every 2½ cells, whose step moves those kinks, in AlN alloyed with Sc, in arrangement 3, changing the share of its Al that is replaced", "The 180° wall on (21-30), an IDB* with a kink every 2½ cells, whose step moves those kinks, in AlN with about 17% of its Al replaced, in arrangement 3, changing the guests"], "lab_check": "No measured barrier or binding energy was found, nor any directly measured wall energy, so those are unchecked. The main method met five of six marks on walls' structure and gap, which were set beforehand. At GaN's (10-10) wall one domain's Ga layers lie 7.5 pm along c from the other's N layers, against a measured 8 ± 1 (7% less), and the wall expands by 4.7 pm, against 0 ± 4, which is the miss (1.7% of the planes' spacing; Labat et al., doi:10.1021/acsnano.5b03857). That plane is lower than (11-20), as is seen. The gap there is unchanged within 0.4%, where luminescence suggests a fall of 0.55% (arXiv:1607.04036). That met its mark only barely, so small changes of a gap shouldn't be trusted. In GaN with 31% Sc, the steps between facing columns are 2% larger for the metals, and 15% smaller for N, than those imaged in a film that its authors modelled at that share (arXiv:2312.08645).", "wall_energy_mJ_per_m2": {"r²SCAN+rVV10": 234, "r²SCAN": 224, "PBEsol": 223, "LDA": 234, "HSE06": 222}, "agreement": "The methods agree on the sign of the wall's energy, and span 5% of the largest value.", "frame": "The wall lies in the xy plane, with the domain A above it and B below, and a step moves it upwards, so that B grows. From the non-polar parent, A's cations are shifted against its anions towards +x, and B's towards −x, and at a 90° wall both towards +z as well. A row is a line of atoms along x.", "steps": [{"band": 1, "cations_in_the_rows_that_reverse": {"Al": 4}, "barrier_upwards_and_downwards_eV": {"r²SCAN+rVV10": [0.951, 1.103], "r²SCAN": [0.957, 1.096], "PBEsol": [0.856, 1.006], "LDA": [0.89, 1.054], "HSE06": [0.931, 1.075]}}, {"band": 2, "cations_in_the_rows_that_reverse": {"Al": 3, "Sc": 1}, "barrier_upwards_and_downwards_eV": {"r²SCAN+rVV10": [0.697, 0.656], "r²SCAN": [0.702, 0.668], "PBEsol": [0.642, 0.609], "LDA": [0.658, 0.613], "HSE06": [0.689, 0.663]}}, {"band": 3, "cations_in_the_rows_that_reverse": {"Sc": 1, "Al": 3}, "barrier_upwards_and_downwards_eV": {"r²SCAN+rVV10": [0.755, 0.769], "r²SCAN": [0.767, 0.774], "PBEsol": [0.692, 0.702], "LDA": [0.701, 0.72], "HSE06": [0.759, 0.76]}}], "in_r²SCAN+rVV10": {"lattice_Å": {"a": 3.179, "c": 5.005}, "shift_between_the_domains_as_a_share_of_the_pure_host's": 0.967, "wall's_area_in_the_cell_Å2": 84.2, "pure_host's_wall_energy_mJ_per_m2": 292, "bonds_and_charges": {"about": "An ion's neighbours are the counter-ions within 1.27 times the mean of its three shortest bonds.", "in_a_single_domain": {"Sc": {"ions_by_number_of_neighbours": {"4": 18}, "shortest_mean_longest_bond_Å": [2.006, 2.059, 2.108], "least_and_most_Bader_charge": [1.87, 1.9]}, "N": {"least_and_most_Bader_charge": [-2.5, -2.16]}, "Al": {"ions_by_number_of_neighbours": {"4": 90}, "shortest_mean_longest_bond_Å": [1.837, 1.901, 1.98], "least_and_most_Bader_charge": [2.49, 2.5]}}, "within_2.9_Å_of_the_walls": {"Sc": {"ions_by_number_of_neighbours": {"4": 9}, "shortest_mean_longest_bond_Å": [2.002, 2.058, 2.151], "least_and_most_Bader_charge": [1.88, 1.89]}, "N": {"least_and_most_Bader_charge": [-2.51, -2.16]}, "Al": {"ions_by_number_of_neighbours": {"4": 39}, "shortest_mean_longest_bond_Å": [1.822, 1.898, 2.015], "least_and_most_Bader_charge": [2.49, 2.5]}}}}, "gap_on_the_k-mesh,_which_misses_Γ,_in_a_single_domain_and_with_the_walls_eV": {"r²SCAN+rVV10": [4.62, 4.38], "HSE06": [5.55, 5.32]}, "structure_in_r²SCAN+rVV10": {"about": "The atoms within 2.9 Å of the plane where the domains were joined, in Å.", "cell": [[10.011, 0.0, 0.0], [0.0, 8.41, 0.0], [-0.034, 2.998, 28.184]], "atoms": ["Sc -0.307 2.417 -2.784", "Al 4.577 2.458 -2.819", "N 7.622 2.454 -2.621", "Al 2.127 4.307 -2.510", "N 0.252 4.347 -2.436", "Al 7.085 4.233 -2.343", "N 5.180 4.233 -2.440", "Al -0.416 7.805 -1.784", "N 2.769 7.643 -1.829", "Al 4.636 7.760 -1.764", "N 7.666 7.846 -1.725", "Sc 2.314 1.158 -1.415", "N 0.197 1.095 -1.350", "Al 7.051 1.203 -1.373", "N 5.036 1.202 -1.415", "Al -0.398 4.847 -0.758", "N 2.720 4.895 -0.853", "Al 4.608 4.855 -0.737", "N 7.693 4.845 -0.665", "Al 2.113 6.588 -0.442", "N 0.199 6.570 -0.531", "Al 7.120 6.607 -0.366", "N 5.212 6.609 -0.374", "Al 0.255 1.803 0.374", "N 2.150 1.698 0.524", "Al 5.214 1.848 0.405", "N 7.122 1.841 0.397", "Sc 2.597 3.635 0.760", "N -0.236 3.615 0.724", "Al 7.773 3.584 0.745", "N 4.720 3.625 0.714", "Sc 0.108 7.208 1.400", "N 2.259 7.173 1.410", "Al 5.262 7.208 1.438", "N 7.231 7.216 1.450", "Al 2.814 0.544 1.784", "N -0.484 0.718 1.637", "Al 7.681 0.636 1.733", "N 4.721 0.591 1.759", "Al 0.218 4.224 2.520", "N 2.102 4.269 2.628", "Al 5.266 4.213 2.415", "N 7.164 4.203 2.430", "Al 2.758 6.001 2.819", "N -0.420 5.916 2.897", "Al 7.725 5.978 2.825", "N 4.683 5.999 2.794"]}, "run_times": ["r²SCAN+rVV10 relaxation of the unit cell, with starts or steps proposed by the learned potential PET-MAD, and its Berry phases (4 atoms): 26 s on 8 vCPUs (AMD EPYC).", "r²SCAN+rVV10 relaxations and elastic bands of a clean wall in the DFT code, with starts or steps proposed by the learned potential PET-MAD (108 atoms): 710 s on 8 vCPUs (AMD EPYC).", "r²SCAN+rVV10 single points, with a search for lower electronic states (108 atoms): 142 s on 8 vCPUs (AMD EPYC).", "r²SCAN+rVV10 relaxations of the alloy's two single domains, in the DFT code, with starts or steps proposed by the learned potential PET-MAD (216 atoms): 477 s on 16 vCPUs (AMD EPYC 9755).", "r²SCAN+rVV10 relaxations of the alloy with the wall at one place, in the DFT code, with starts or steps proposed by the learned potential PET-MAD, 5 runs (216 atoms): 159 to 301 s each on 16 vCPUs (AMD EPYC, Intel Xeon).", "r²SCAN+rVV10 elastic bands of one step of the wall, in the DFT code, with starts or steps proposed by the learned potential PET-MAD, 3 runs (216 atoms): 703 to 3,367 s each on 16 vCPUs (AMD EPYC, Intel Xeon).", "r²SCAN+rVV10 single points, with a search for lower electronic states (216 atoms): 1,832 s on 16 vCPUs (Intel Xeon).", "r²SCAN relaxation of the unit cell, with starts or steps proposed by the learned potential PET-MAD, and its Berry phases (4 atoms): 22 s on 8 vCPUs (AMD EPYC).", "r²SCAN single points, with a search for lower electronic states (216 atoms): 2,082 s on 16 vCPUs (Intel Xeon).", "PBEsol relaxation of the unit cell, with starts or steps proposed by the learned potential PET-MAD, and its Berry phases (4 atoms): 20 s on 8 vCPUs (AMD EPYC).", "PBEsol single points, with a search for lower electronic states (216 atoms): 409 s on 16 vCPUs (Intel Xeon).", "LDA relaxation of the unit cell, with starts or steps proposed by the learned potential PET-MAD, and its Berry phases (4 atoms): 17 s on 8 vCPUs (AMD EPYC).", "LDA single points, with a search for lower electronic states (216 atoms): 305 s on 16 vCPUs (Intel Xeon).", "HSE06 relaxation of the unit cell, with starts or steps proposed by the learned potential PET-MAD (4 atoms): 19 s on 8 vCPUs (AMD EPYC).", "HSE06 single points, with a search for lower electronic states (216 atoms): 5,168 s on 16 vCPUs (AMD EPYC)."]}